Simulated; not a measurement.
{"formula": "YIr", "space_group": "Pm-3m", "property": "relaxed structure and ground state", "method": {"name": "vdW-DF2", "program": "VASP 6.6.1", "in_general": "The crystal is relaxed with density functional theory in VASP, a plane-wave PAW code, using vdW-DF2, a nonlocal van der Waals functional, with spin. DFT starts from a learned potential's guess (PET-MAD or PET-OMat) where that lies near the starting structure, and from the starting structure too where the guess goes far. A few collinear magnetic orders are tried wherever a moment survives, and the relaxation keeps the starting symmetry unless such an order lowers it. All this is at 0 K, for perfectly ordered crystals, without zero-point energy, spin–orbit coupling or a Hubbard U. VASP gives the energies, forces and stresses, and our own optimiser moves the atoms and the cell, with the stress corrected for the finite cutoff."}, "structure": {"cell": {"a": 3.517}, "sites": [["Y", "1a", 0, 0, 0], ["Ir", "1b", 0.5, 0.5, 0.5]], "relaxed_in": "vdW-DF2", "starting_structure": "a measured one from the Crystallography Open Database", "before_relaxation": {"space_group": "Pm-3m", "cell": {"a": 3.4}, "sites": [["Y", "1a", 0, 0, 0], ["Ir", "1b", 0.5, 0.5, 0.5]]}}, "values": {"volume_Å3_per_atom": 21.76, "density_g_per_cm3": 10.73, "formation_energy_eV_per_atom": -1.04, "band_gap_eV": 0.0, "magnetic_order": "none"}, "measured": ["Measured at an unlisted temperature: a = 3.400 Å (Zeitschrift für Metallkunde 80, 192, 1989; COD 1523282). The relaxed volume is 10.7% larger."], "notes_on_the_results": {"notes": ["Relaxed YIr: space group Pm-3m, 2 atoms in the primitive cell, 21.76 Å³ per atom, 10.73 g/cm³", "Neighbours: Y has 8 Ir at 3.05 Å and 6 Y at 3.52 Å. Ir has 8 Y at 3.05 Å and 6 Ir at 3.52 Å.", "Formation energy: −1.040 eV per atom, from hcp Y (space group P6_3/mmc) and fcc Ir (space group Fm-3m).", "Magnetism: no moments survive from a start with parallel spins.", "Band gap (vdW-DF2): none, so it is a metal. The density of states at the Fermi level, averaged over about 0.1 eV, is 0.51 per eV per atom."]}, "run_times": {"this_calculation": ["VASP, vdW-DF2 single point, 2 runs (2 atoms): 20 s (500 k-points) and 24 s (5×5×5 k-mesh, spin-polarised, light settings) on 16 vCPUs (AMD EPYC).", "The learned potential PET-OMat, finite-difference Hessian to precondition DFT's relaxation, 2 runs (2 atoms): 8 s each on 4 vCPUs (AMD EPYC).", "VASP, vdW-DF2 relaxation, 2 runs (2 atoms, 3 steps): 30 s (5×5×5 k-mesh) and 63 s (2,916 k-points) on 16 vCPUs.", "VASP, vdW-DF2 single point with band energies (2 atoms, 11×11×11 k-mesh, bands at 118 k-points): 29 s on 16 vCPUs (AMD EPYC).", "Together these used 45 vCPU-minutes."]}}